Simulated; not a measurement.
{"formula": "Mg2TiO4", "space_group": "Pbam", "property": "dielectric response", "method": {"name": "r²SCAN perturbation theory, at 0 K", "program": "dft"}, "notes": ["The indices and the reflectance, at normal incidence, hold well below the gap and above the vibrations, and the polarisability is by Clausius and Mossotti's relation. A single permittivity is a mean over directions, and the single index and the reflectance follow from the mean electronic permittivity. The principal indices are listed lowest first, and the birefringence is their spread.", "Tensors have x along a and y in the plane of a and b, and a Born tensor is that of the atom at its site's listed position, with a row for each direction of the field. An element's sites are numbered in the structure's order.", "The listed frequencies are harmonic, at Γ and transverse, with each degenerate set given once. Stability away from Γ wasn't calculated.", "The remaining notes are on the crystal's structure and ground state.", "In a wide-gap oxide of Ti, V, Nb, Ta, Mo or W, the gap in r²SCAN is typically 0 to 15% below the measured edge of absorption, by our tests."], "caution": "Some of these results are doubtful; see the notes after them.", "structure": {"cell": {"a": 5.089, "b": 9.532, "c": 2.941}, "sites": [["Mg", "4g", 0.0209, 0.2903, 0], ["Ti", "2b", 0, 0, 0.5], ["O", "4g", 0.2095, 0.0786, 0], ["O", "4h", 0.206, 0.8245, 0.5]], "relaxed_in": "r²SCAN", "starting_structure": "a calculated one from the Alexandria database"}, "values": {"static_permittivity": null, "electronic_permittivity": 4.13, "ionic_permittivity": null, "refractive_index": 2.03, "principal_refractive_indices": [1.894, 2.024, 2.17], "birefringence": 0.276, "reflectance_below_the_gap": 0.116, "electronic_polarisability_Å3_per_formula_unit": 8.7, "static_permittivity_tensor": null, "electronic_permittivity_tensor": [[3.59, 0, 0], [0, 4.1, 0], [0, 0, 4.71]], "born_charges_e": [{"site": "Mg", "mean": 2.19, "tensor": [[2.23, 0.02, 0], [0.3, 2.39, 0], [0, 0, 1.95]]}, {"site": "Ti", "mean": 5.15, "tensor": [[3.54, -0.55, 0], [-0.52, 4.81, 0], [0, 0, 7.1]]}, {"site": "O1", "mean": -2.52, "tensor": [[-1.98, -0.68, 0], [-0.57, -2.02, 0], [0, 0, -3.56]]}, {"site": "O2", "mean": -2.24, "tensor": [[-2.01, 0.8, 0], [0.79, -2.78, 0], [0, 0, -1.94]]}], "infrared_active_frequencies_cm-1": [33, 158, 217, 239, 260, 287, 334, 358, 411, 427, 443, 448, 490, 529, 547, 621, 727], "permittivity_that_each_adds": null, "other_optical_frequencies_cm-1": [31, 126, 178, 190, 198, 256, 261, 285, 293, 302, 404, 409, 418, 429, 457, 466, 512, 535, 538, 633, 716, 731], "highest_polar_longitudinal_frequency_cm-1": 763}, "measured": ["Measured on Mg2TiO4 (alloy, Fd-3m): highest zone-centre phonon 728 cm⁻¹ (Raman spectroscopy).", "Measured on Mg2TiO4 (cubic, Fd-3m): refractive index 1.959 (at 589 nm)."], "ground_state": {"method": "r²SCAN", "program": "dft", "energy_above_hull_meV_per_atom": 67, "magnetic_order": "none"}, "notes_on_the_results": {"notes": ["The static permittivity is too unsure to count as a result. A polar vibration, at 33 cm⁻¹, is too near zero to tell whether the crystal would distort, since for such a vibration a real frequency under 43 cm⁻¹ can't be told from an imaginary one. As calculated, the static permittivity would be 9.50 along a, 30.5 along b and 1157 along c, with a mean of 399. The polar vibrations' mean frequency, weighted by what each adds and taken over inverse squares, is only roughly 34 cm⁻¹.", "The lowest optical vibration's kinetic energy is 99% Ti, and the highest one's 90% O and 10% Mg.", "The structure's symmetry forbids piezoelectricity.", "The remaining notes are on the crystal's structure and ground state.", "Another structure of this formula, one from the Materials Project in space group P4_122, lies 62 meV per atom below the crystal."], "on_the_method": {"known_error": "In our tests against measurements, in r²SCAN, electronic permittivities under 5, in transition metals' compounds, were typically 10% off (4 crystals)."}}, "run_times": {"this_property": ["r²SCAN DFPT Γ-point phonons, permittivity and Born charges with their ground state (14 atoms, 64 k-points, further k-points of its own for the field's response): 29 s on 16 vCPUs (Intel Xeon).", "r²SCAN DFPT Γ-point phonons with their ground state (14 atoms, 252 k-points): 54 s on 16 vCPUs (Intel Xeon).", "Together these used 22 vCPU-minutes."]}}